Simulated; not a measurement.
{"formula": "Ag4Zn4In", "space_group": "I4/mmm", "property": "plasma frequency and Fermi velocity", "method": {"name": "r²SCAN", "program": "The DFT code and BoltzTraP2 26.3.1", "known_error": "In our tests on 28 metals, its plasma frequencies missed the measured ones by 13% in the median and were mostly too high, most of all in the magnets Fe and FeSn, at 1.7 and 2.6 times the measured."}, "notes": ["BoltzTraP2 interpolated the bands from 357 irreducible k-points. The sums over the Fermi surface are at 300 K, without spin–orbit coupling. The plasma frequency is Drude's, unscreened. All electrons are taken to have one mean free path λ, which isn't calculated. Correlations that make electrons heavier are left out."], "structure": {"cell": {"a": 8.707, "c": 3.908}, "sites": [["Ag", "8i", 0.3273, 0, 0], ["Zn", "8h", 0.326, 0.326, 0], ["In", "2a", 0, 0, 0]], "relaxed_in": "r²SCAN", "starting_structure": "a calculated one from the Alexandria database"}, "values": {"plasma_frequency_eV": 8.22, "rms_fermi_velocity_1e5_m_per_s": 13.2, "resistivity_times_mean_free_path_1e-16_ohm_m2": 10.0, "lowest_plasma_frequency_eV": 8.06, "highest_plasma_frequency_eV": 8.52, "resistivity_times_mean_free_path_along_best_axis_1e-16_ohm_m2": 9.33, "resistivity_times_mean_free_path_along_worst_axis_1e-16_ohm_m2": 10.4}, "ground_state": {"method": "r²SCAN", "program": "dft", "energy_above_hull_meV_per_atom": 64, "magnetic_order": "none"}, "notes_on_the_results": {"notes": ["The plasma frequency is 8.06 eV in the ab plane and 8.52 along c, with a root mean square of 8.22. On their own k-mesh, these sums have 0.24 states per eV and atom at the Fermi level.", "The resistivity times λ is 10.4 × 10⁻¹⁶ Ω m² in the ab plane and 9.33 along c, with a harmonic mean of 10.0."]}, "run_times": {"this_property": ["r²SCAN single point with band energies (9 atoms, 320 k-points, bands at 78 k-points): 16 s on 4 vCPUs (Intel Xeon).", "r²SCAN single point with band energies, 4 runs (9 atoms, 320 k-points): from 12 s to 28 s (both of those: bands at 320 k-points) on 16 vCPUs, summing to 66 s.", "BoltzTraP2, band interpolation and Boltzmann transport, 3 runs (9 atoms, 6 bands): from 9 s (78 irreducible k-points) to 14 s (357 irreducible k-points) on 4 vCPUs (AMD EPYC), summing to 35 s.", "Together these used 21 vCPU-minutes."]}}